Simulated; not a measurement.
{"formula": "MgFeAlO4", "space_group": "Imma", "property": "magnetocrystalline anisotropy and orbital moments", "method": {"name": "r²SCAN with spin–orbit coupling, in the projected form, by second variation", "program": "dft", "known_error": "On insulators with first-row d³ or high-spin d⁵ ions in our tests, it missed the measured anisotropy by up to 0.35 meV per magnetic atom. On eight of those in the DFT code, second variation missed by up to 0.13 meV, which was half of that crystal's measured value, and gave the wrong sign for one with a tiny anisotropy. r²SCAN has no unique form for spins that can tilt. On 60 random magnets with small cells, in the DFT code but with older PAW data and coarser k-meshes, the spin–orbit part in its multicollinear form, which we trust less, differed from the projected form's by a median of 21%, and had the other sign for 6. In the projected form, second variation came within 10% of self-consistent runs for 56 of the 58 of those that had both."}, "notes": ["In the calculated order, spins are opposed in all of the Fe–Fe pairs at 3.50 Å and in none at 3.62 Å. The real crystal's pattern can be another.", "The anisotropy is for 0 K, and includes the dipolar energy. We haven't tested the orbital moments against measurements.", "An element's sites are numbered as they come in the structure.", "The remaining notes are on the crystal's structure and ground state.", "In our tests on oxides, the gap in r²SCAN with a U missed measured ones by 0.5 eV on average, and was about as often too wide as too narrow.", "r²SCAN+U can choose the wrong magnetic order, or give one to a crystal that really has none."], "caution": "Some of these results are doubtful; see the notes after them.", "values": {"anisotropy_constant_MJ_per_m3": 0.14, "anisotropy_energy_meV_per_magnetic_atom": 0.063, "easy_axis": "a", "hard_axis": "b", "direction_is_clear_of_the_known_error": false, "orbital_moments_μB": {"spins along a": {"Fe": 0.016}, "spins along c": {"Fe": 0.015}}}, "structure": {"cell": {"a": 5.781, "b": 5.815, "c": 8.246}, "sites": [["Mg", "4a", 0, 0, 0], ["Fe", "4e", 0, 0.25, 0.618], ["Al", "4c", 0.25, 0.25, 0.25], ["O", "8h", 0, 0.0257, 0.2488], ["O", "8i", 0.2423, 0.25, 0.0203]], "relaxed_in": "r²SCAN+U (U = 2.5 eV on Fe)", "starting_structure": "a calculated one from the Alexandria database"}, "ground_state": {"method": "r²SCAN+U", "program": "dft", "energy_above_hull_meV_per_atom": 31, "magnetic_order": "antiferromagnetic"}, "notes_on_the_results": {"notes": ["Spin–orbit coupling is added to the collinear state by second variation. In r²SCAN the spin moments within atomic spheres are Fe ±3.72, O1 ±0.13, O2 ±0.18 μB. This calculation leaves out the U, so its moments and gap differ from the ground state's. Without spin–orbit coupling, and on a rough k-mesh, the gap is about 2.4 eV.", "The easiest direction comes out as a. Spins along c cost 0.063 meV per magnetic atom more, and along b, the hardest, 0.110. The barrier between the first two is K = 0.145 MJ/m³. In our tests on insulators semilocal functionals have missed by as much as this K, so which direction is easiest is in some doubt.", "In meV per magnetic atom, the energy along c less that along a is made of −0.002 from spin–orbit coupling in second variation and +0.064 from the dipolar fields between the atoms (without a sample's shape). Half the change in each element's spin–orbit energy is Mg +0.000, Fe −0.003, Al +0.000, O +0.001. That splits what two elements cause together equally between them, and would add up to the first part if second order were exact.", "Orbital moments are means over a site's atoms, projected on orthogonalised (Löwdin) atomic orbitals, in second variation, and positive where parallel to the atom's spin.", "The dipolar part is summed over the spin density of the run without spin–orbit coupling. It leaves out each atom's field on itself, taking an atom to be all the points that lie nearest to it. With touching spheres as the atoms, it would be +0.066 meV per magnetic atom, in place of +0.064.", "In its projected form, r²SCAN sees the spin density only along the direction that is being tested, so a tilt of the spins away from that direction has no exchange field.", "The finest k-mesh has 256 points, with a smearing of 0.05 eV. The directions are compared by their free energies at that smearing. The PAW data and the cutoff, of 594 eV, are the defaults of the DFT code."]}, "run_times": {"this_property": ["r²SCAN single point (28 atoms, 32 k-points, spin-polarised): 41 s on 4 vCPUs (Intel Xeon).", "NumPy and SciPy, dipolar sum over the spin density: 30 s on 4 vCPUs (Intel Xeon).", "r²SCAN single point with force-theorem magnetic anisotropy, continued from the converged state, 2 runs (28 atoms, 32 k-points, spin-polarised): 86 s and 4.1 min (256-point k-mesh for the non-self-consistent bands) on 4 vCPUs (Intel Xeon).", "Together these used 27 vCPU-minutes."]}}